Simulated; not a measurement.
{"formula": "ScAlO3", "space_group": "Pnma", "property": "point defect", "of": {"defect": "interstitial Sc"}, "method": {"name": "HSE06 supercell at one k-point, with the atoms held where r²SCAN left them after a search in PBEsol, and corrected for its size", "program": "VASP 6.6.1, with our DFT code for the band gap and the permittivities, and pydefect 0.10.1 for the correction", "known_error": "This sort of defect wasn't checked systematically, but donors' levels deeper than 0.1 eV were 0.3 eV from measured ones on average, and anion vacancies' 0.5 eV."}, "notes": ["Charges from +3 to +1 were calculated, in a supercell of 80 atoms whose images lie 9.9 Å apart. There, at one mean-value k-point, away from Γ, VASP relaxed 19 defect structures with PBEsol, and then, with r²SCAN, the best at each charge that the defect held. A relaxation stops, often at its first step in the second functional, once it is predicted to gain under 4 meV more in the first or 8 meV in the second, and that gain is counted. One that runs out of steps may have up to 50 meV left. The size correction (after Kumagai and Oba) uses a static permittivity of 16 to 20 by axis.", "Each charge's spin was chosen in PBEsol, at a k-point that splits degenerate levels, so a higher one may be the true one. Only its likeliest places were calculated, so a lower one may have been missed. Only the nearest neighbours are listed, so longer bonds may be left out.", "The remaining notes are on the crystal's structure and ground state.", "The gap in r²SCAN is typically 20 to 30% too narrow, by our tests."], "caution": "Some of these results are doubtful; see the notes after them.", "values": {"host_band_gap_eV": 6.57, "stable_charges": [3, 2, 1, 0], "further_charges_may_be_stable": true, "transition_levels": [{"charges": "+3/+2", "above_valence_band_eV": 4.7, "below_conduction_band_eV": 1.87}, {"charges": "+2/+1", "above_valence_band_eV": 5.39, "below_conduction_band_eV": 1.18}, {"charges": "+1/0", "above_valence_band_eV": null, "below_conduction_band_eV": null}]}, "structure": {"cell": {"a": 5.223, "b": 7.211, "c": 4.929}, "sites": [["Sc", "4c", 0.0695, 0.25, 0.4784], ["Al", "4a", 0, 0, 0], ["O", "4c", 0.4555, 0.25, 0.6208], ["O", "8d", 0.1947, 0.5617, 0.6915]], "relaxed_in": "r²SCAN", "starting_structure": "a measured one from the Crystallography Open Database"}, "ground_state": {"method": "r²SCAN", "program": "our DFT code", "energy_above_hull_meV_per_atom": 15, "magnetic_order": "none"}, "notes_on_the_results": {"notes": ["VASP then ran HSE06 on four of the defect's structures and on the perfect cell, with the atoms held. Those are the states that were stable in r²SCAN or might become so, and the hybrid hasn't tested any other charge. The valence-band top is the perfect cell's highest level, moved by r²SCAN's step from its k-point to the true top, and the gap of 6.6 eV is HSE06's by our DFT code.", "As the Fermi level rises through the gap, the defect's charge goes from +3 to +2, then +1, then 0. (+3/+2) lies 4.70 eV above the valence-band top and 1.87 eV below the conduction-band bottom. (+2/+1) lies 5.39 eV above the valence-band top and 1.18 eV below the conduction-band bottom. (+1/0) isn't settled: at a charge of 0, its electron might trap itself in so polar a crystal, and no distortion that would trap it was calculated. It isn't known whether the defect can turn negative.", "Counting from the valence-band top, the study from r²SCAN's energies, in the same gap, has (+3/+2) at 4.68 eV; (+2/+1) at 4.89 eV; (+1/0) not settled.", "At a charge of +3, it has 6 O at 2.01 to 2.11 Å, and one Al atom has moved 3.1 Å away from it. At a charge of +2, with one unpaired electron and 75% of the atoms' spin on one Sc, it has 6 O at 2.01 to 2.07 Å, and one Al atom has moved 3.0 Å away from it. At a charge of +1, it has 6 O at 1.92 to 2.31 Å and 1 Sc at 2.32 Å, and one Sc atom has moved 0.9 Å away from it.", "Where this defect's charge is +3 or +2, an atom has left its site, or a carrier lies some way off, so the defect has no clear centre. The size correction's point charge is then put at whichever of several places, among the defect's parts, makes the correction largest. One point charge describes so extended a defect only roughly, so those energies and their levels are less sure.", "Where Sc has a partly filled d or f shell, its levels are less sure, since its structures and spins are r²SCAN's, and a hybrid too can misplace such a shell. At charges of +3 and +1, six of the structures began with this Sc exchanged with a nearby Al. Low-lying results were relaxed at neighbouring charges too. The promising ones were relaxed with r²SCAN too, and were to count only where they lay over 0.05 eV below the best other structure. In VASP's runs with r²SCAN, those led to a lower structure than the rest of the search did, by 1.34 eV at +3 and 0.31 eV at +2. At +2 the hybrid was run both on the best of those structures and on the best other one, and took the lower by its own energies. At +3 and +2 this Sc has taken the place of one Al, and lies 0.01 Å from that site. So the defect is there really Sc on Al's site, with an interstitial Al 3.02 to 3.11 Å away. At +3 that Al has 4 O at 1.66 to 1.77 Å. No barrier between the forms was calculated, so a higher one may persist, with other levels. Not every stable charge has that form, and a level between two forms holds only in equilibrium, since the atoms have to change places. Once this Sc has the site of one Al, and that atom lies about 3.2 Å away or more, the two are taken as separate defects, and aren't counted here. Those may together cost less.", "HSE06 often makes so wide a gap too narrow, by a few tenths of an eV or, in the widest, by over 2 eV, so levels may lie further from one edge or both than is given, and one just inside the true gap may be missed."]}, "run_times": {"this_property": ["Our DFT code, r²SCAN single point (20 atoms, 72 k-points): 7 s on 4 vCPUs (AMD EPYC).", "Our DFT code, HSE06 single point with band energies (20 atoms, 36 k-points, bands at 4 k-points): 47 s on 16 vCPUs (AMD EPYC).", "Our DFT code, r²SCAN single point with band energies (20 atoms, 96 k-points, bands at 4 k-points): 13 s on 4 vCPUs (AMD EPYC).", "Our DFT code, r²SCAN DFPT Γ-point phonons, permittivity and Born charges with their ground state (20 atoms, 72 k-points, further k-points of its own for the field's response): 28 s on 16 vCPUs (AMD EPYC).", "pydefect, finite-size charge corrections, 28 runs: 2 to 4 s each on 4 vCPUs, summing to 71 s.", "Its runs, timed or not, include those on the perfect crystal, and the semilocal search for the defect's structures."]}}